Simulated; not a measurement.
{"formula": "Sr2B2O5", "space_group": "P2_1/c", "property": "band gap", "method": {"name": "HSE06, without phonons or spin–orbit coupling, but for the values that name the coupling", "program": "dft"}, "caution": "The crystal's structure or ground state is in some doubt; see the notes after the results.", "values": {"band_gap_eV": 6.09, "gap_type": "direct", "valence_top_at": "Γ", "conduction_bottom_at": "Γ", "least_direct_gap_eV": 6.09, "band_gap_with_spin_orbit_eV": 6.09}, "structure": {"cell": {"a": 7.766, "b": 5.337, "c": 11.877, "beta": 92.87}, "sites": [["Sr", "4e", 0.1188, 0.0458, 0.368], ["Sr", "4e", 0.3758, 0.5884, 0.1604], ["B", "4e", 0.1601, 0.045, 0.0837], ["B", "4e", 0.3401, 0.5694, 0.4047], ["O", "4e", 0.0988, 0.5963, 0.6682], ["O", "4e", 0.1461, 0.2029, 0.5718], ["O", "4e", 0.2521, 0.6044, 0.5056], ["O", "4e", 0.3569, 0.1543, 0.8535], ["O", "4e", 0.3933, 0.7134, 0.8577]], "relaxed_in": "r²SCAN", "starting_structure": "a measured one from the Crystallography Open Database"}, "ground_state": {"method": "r²SCAN", "program": "dft", "energy_above_hull_meV_per_atom": 3, "band_gap_eV": 4.96, "magnetic_order": "none"}, "notes_on_the_results": {"notes": ["Spin–orbit coupling doesn't change the gap in r²SCAN on this structure, and so is taken not to change HSE06's.", "The remaining notes are on the crystal's structure and ground state.", "Learned potentials relaxed some other structures of this formula and put them higher, and DFT didn't calculate them, so one may still be lower."], "on_the_method": {"known_error": "In our tests on 19 crystals other than halides to which it gave over 6 eV, HSE06 missed the measured gap, mostly an edge of absorption, by 0.65 eV on average, and was usually too narrow."}}, "run_times": {"this_property": ["HSE06 single point (36 atoms, 12 k-points): 51 s on 16 vCPUs (AMD EPYC).", "r²SCAN+SOC single point with band energies (36 atoms, 24 k-points, with a search for the band edges over many further k-points): 21 min on 16 vCPUs (AMD EPYC).", "Together these used 5.9 vCPU-hours.", "Of these, the runs added for a study of the band edges with spin–orbit coupling (methods run: r²SCAN+SOC) used 5.7 vCPU-hours.", "A calculation may also rest on runs that weren't added for it."]}}